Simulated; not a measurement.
{"what": "The least recoil energy that knocks GeCl₃ off a surface, as in sputtering and in the ion step of plasma atomic layer etching", "surface": "bare Ge(100), with buckled dimers (p(2×2)), then modified (added Cl: 12 in the cell, or 9.4 per nm²)", "kick": "It's given to the group GeCl₃, led by its Ge, along the outward normal. All its atoms get the same velocity, whereas a real collision usually hits one. Of a recoil of the Ge alone, only 41% would be the motion of the group as a whole, so its threshold could be quite different.", "series": "Other records change the material, its ending, the modifier, its coverage, the kicked atoms or the angle.", "method": "Born–Oppenheimer molecular dynamics in plane-wave PAW DFT, with r²SCAN in VASP, a cutoff of 400 eV and no dipole correction. It has a shifted 2×2 mesh, Gaussian smearing of 0.08 eV, whose free energy it follows, and the PAW files Cl, Ge and H.", "search": "The kicked atoms are given one common velocity, and the rest start still, at 0 K. Velocity Verlet moves them on VASP's forces, with no thermostat and a time step that keeps each move under about 0.1 Å. As bonds stretch, the electrons are solved again from spin-polarised starts, and a lower state is taken. A trial near the threshold then goes back to about where that state became the lower. The energy that it still gains is added to the outward motion of the kicked atoms and their ligands. A trial ends once the leading atom has turned back, or has come clear, with whatever it carries, by 2.5 Å more than the covalent radii's sum and at least 4 Å, or by 0.8 Å less once it's over the whole slab and pulled by under 0.2 eV/Å. One that does neither in 1.6 ps or 700 steps, or that nears the slab's next image, counts as not leaving. One that is clear counts as leaving if it has energy to spare. That is its kinetic energy along the normal, less the binding that remains and the numerical drift of the total energy, of which a hot molecule, or one with atoms that weren't kicked, is charged only its rise's share. The binding comes from the slab and the fragment calculated apart, each neutral and as it stands. Kicks are tried until one that takes it off and one that doesn't lie within 6%. That assumes that a stronger kick never does less, which can fail where the atom runs into others or can take them with it. Where that seemed likely, a weaker kick was tried too.", "limits": "This is one site and one direction, and counts only the first flight. What leaves is taken to be neutral, and the electrons stay in their lowest state that was found. Their total spin is free to change, which a real flight may be too quick for, and would then cost more. There are no vibrations, which would spread the threshold, and no spin–orbit coupling, which would lower it for a heavy open-shell atom. It isn't the ion energy at which sputtering begins, since an ion passes on only part of its energy, and that has to be turned outwards.", "check_against_measurements": "Three thresholds in r²SCAN were checked against electron-beam damage. A threshold's largest part is the energy to free an atom, which was checked by 24 elements' cohesive energies, without zero-point or spin–orbit terms. In r²SCAN those are a mean of 0.36 eV (6%) off, and the differences between elements 0.51 eV (25%), of which 94% have the right sign. The three thresholds meet the marks that were set beforehand, but those differences miss theirs, of 20%, so a comparison between elemental solids is rough. Ge's own cohesive energy is 3.89 eV, 0.8% over its sublimation enthalpy at 298 K (CODATA, 1989). Its bonds to other elements weren't checked.", "slab": "Cl₁₂Ge₅₆H₁₆, over 128 Å². The slab was cut from the bulk crystal, with 7 atomic layers and an H-capped back. The lowest 2 layers and their H are held. Of the surface before its modification: The p(2×2) buckling stands in for the real face's closely related c(4×2). The modified layer is the lowest, in r²SCAN+rVV10 in our DFT code, of those that learned potentials proposed after 11,914 trial structures. A plasma leaves a layer that is less ordered, and often thicker. Its lattice is r²SCAN+rVV10's, from our DFT code. Its free atoms were relaxed in r²SCAN in VASP, to a largest force of 0.03 eV/Å.", "threshold_in_r²SCAN": {"eV": 2.66, "between_eV": [2.587, 2.729], "found": "as the middle of those two kicks, to within 2.7%", "the_Ge_leaves_just_above_it_as": "GeCl₃", "ratio_to_the_frozen_removal_energy": 1.24}, "the_kicked_atoms": {"about": "In r²SCAN, before the kick. Bonds are judged by distance, up to 1.25 times the covalent radii's sum, but none is counted between a compound's cations, and only one for an H on a non-metal. Bader's charges scatter by about 0.1 e between like atoms, and divide a bond between the host's own atoms unreliably.", "kicked_mass_Da": 179.0, "depth_of_the_Ge_under_the_highest_atom_Å": 1.39, "bonds_to_the_rest_Å": {"Ge–Ge": [2.47]}, "bonds_within_the_group_Å": {"Ge–Cl": [2.13, 2.15, 2.15]}, "Bader_charges_e": {"the_kicked_Ge": 1.34, "the_whole_group": -0.11, "mean_of_the_atoms_that_hold_it": {"Ge": 0.08}}, "the_slab's_gap_on_these_k_points_eV": 1.35}, "frozen_removal_energy": {"about": "The energy to take the kicked atoms far away with every atom frozen, theirs and the slab's, as single points on the r²SCAN structure. The slab and the free atoms are each neutral, and each the lowest that a few starting spins led to. The other methods start from r²SCAN's electronic states, and only rVV10 has long-range dispersion. Nothing relaxes, so it's more than a desorption energy.", "eV": {"r²SCAN": 2.15, "r²SCAN+rVV10": 2.54, "PBEsol": 2.14, "RPBE": 1.34, "HSE06": 1.99}, "the_methods": "agree that it costs energy", "spread_eV": 1.21, "spread_%_of_r²SCAN's": 56.3, "moments_in_r²SCAN_μB": {"free GeCl₃": 1, "the slab that is left": 1.0}}, "trials_in_r²SCAN": [{"kick_eV": 2.587, "outcome": "the Ge turned back", "after_fs": 641, "steps_calculated": 158, "highest_rise_of_the_group's_centre_Å": 2.27, "gained_by_changes_of_spin_state_eV": 0.03, "drift_of_the_total_energy_%_of_the_kick": -6.7}, {"kick_eV": 2.729, "outcome": "GeCl₃ leaves", "after_fs": 342, "steps_calculated": 89, "highest_rise_of_the_group's_centre_Å": 2.58, "binding_that_remains_eV": 0.12, "spare_eV": 0.07, "gained_by_changes_of_spin_state_eV": 0.03, "drift_of_the_total_energy_%_of_the_kick": -4.8}, {"kick_eV": 2.931, "outcome": "GeCl₃ leaves", "after_fs": 226, "steps_calculated": 61, "highest_rise_of_the_group's_centre_Å": 2.39, "kinetic_energy_along_the_normal_eV": 0.31, "binding_that_remains_eV": 0.11, "spare_eV": 0.25, "gained_by_changes_of_spin_state_eV": 0.03, "drift_of_the_total_energy_%_of_the_kick": -1.5}, {"kick_eV": 3.309, "outcome": "GeCl₃ leaves", "after_fs": 181, "steps_calculated": 49, "highest_rise_of_the_group's_centre_Å": 2.36, "kinetic_energy_along_the_normal_eV": 0.72, "binding_that_remains_eV": 0.11, "spare_eV": 0.6, "gained_by_changes_of_spin_state_eV": 0.02, "drift_of_the_total_energy_%_of_the_kick": 0.1}], "the_slowest_flight_that_left": {"about": "In r²SCAN, after the kick of 2.729 eV. The rise, the kinetic energy and the pull are along the normal, for the centre of mass of the kicked atoms with any ligands that hung on them, less any that have broken away. Their moment is that within the PAW spheres, which hold only part of it.", "columns": ["fs", "rise_Å", "kinetic_energy_eV", "the_cell's_potential_energy_eV", "pull_back_eV_per_Å", "moment_μB"], "rows": [[34.08, 0.56, 2.17, 0.48, 1.49, 0.0], [69.81, 1.05, 1.41, 1.06, 1.51, 0.0], [114.46, 1.53, 0.73, 1.67, 1.34, 0.0], [185.91, 2.0, 0.25, 2.15, 0.62, 0.5], [315.41, 2.51, 0.08, 2.26, 0.24, 0.65]], "hardest_pull_eV_per_Å": 1.54, "at_a_rise_of_Å": 0.82, "as_GeCl₃_comes_clear": {"angle_from_the_normal_deg": 37, "kinetic_energy_of_its_sideways_motion_eV": 0.04, "kinetic_energy_of_its_rotation_and_vibration_eV": 0.02, "kinetic_energy_of_the_slab_eV": 0.18, "largest_move_of_an_atom_of_the_slab_Å": 0.62}}, "tests_of_the_method": {"The frozen removal energy in r²SCAN on a Γ-centred 3×3 mesh": {"eV": 2.15, "difference_eV": 0.0, "difference_%": 0.0}}, "structure": {"about": "In Å, with atoms counted from 0.", "cell": [[11.313, 0.0, 0.0], [0.0, 11.313, 0.0], [0.0, 0.0, 27.1]], "symbols": ["Ge", "Ge", "Ge", "Ge", "Ge", "Ge", "Ge", "Ge", "Ge", "Ge", "Ge", "Ge", "Ge", "Ge", "Ge", "Ge", "H", "H", "H", "H", "H", "H", "H", "H", "H", "H", "H", "H", "H", "H", "H", "H", "Ge", "Ge", "Ge", "Ge", "Ge", "Ge", "Ge", "Ge", "Ge", "Ge", "Ge", "Ge", "Ge", "Ge", "Ge", "Ge", "Ge", "Ge", "Ge", "Ge", "Ge", "Ge", "Ge", "Ge", "Ge", "Ge", "Ge", "Ge", "Ge", "Ge", "Ge", "Ge", "Ge", "Ge", "Ge", "Ge", "Ge", "Ge", "Ge", "Ge", "Cl", "Cl", "Cl", "Cl", "Cl", "Cl", "Cl", "Cl", "Cl", "Cl", "Cl", "Cl"], "positions": [[8.485, 5.657, 2.938], [0.0, 8.485, 2.938], [8.485, 0.0, 2.938], [0.0, 2.828, 2.938], [2.828, 5.657, 2.938], [5.657, 8.485, 2.938], [2.828, 0.0, 2.938], [5.657, 2.828, 2.938], [9.899, 4.243, 4.352], [1.414, 7.071, 4.352], [9.899, 9.899, 4.352], [1.414, 1.414, 4.352], [4.243, 4.243, 4.352], [7.071, 7.071, 4.352], [4.243, 9.899, 4.352], [7.071, 1.414, 4.352], [7.63, 4.815, 2.007], [9.34, 6.498, 2.007], [0.842, 9.34, 2.007], [10.472, 7.63, 2.007], [7.648, 10.459, 2.0], [9.322, 0.855, 2.0], [10.459, 1.992, 2.0], [0.855, 3.665, 2.0], [1.992, 4.802, 2.0], [3.665, 6.511, 2.0], [4.802, 7.648, 2.0], [6.511, 9.322, 2.0], [1.974, 10.472, 2.007], [3.683, 0.842, 2.007], [4.815, 1.974, 2.007], [6.498, 3.683, 2.007], [-0.02, 5.627, 5.805], [2.804, 8.52, 5.693], [11.308, 0.003, 5.769], [2.811, 2.845, 5.76], [5.688, 5.656, 5.77], [8.478, 8.472, 5.765], [5.662, 11.313, 5.798], [8.512, 2.819, 5.781], [1.414, 4.215, 7.245], [4.232, 7.153, 7.049], [1.406, 9.875, 7.142], [4.223, 1.451, 7.173], [7.13, 4.244, 7.215], [9.81, 7.012, 7.211], [7.089, 9.862, 7.222], [9.937, 1.418, 7.237], [2.871, 5.759, 8.47], [5.62, 8.442, 8.597], [2.825, -0.017, 8.528], [5.626, 2.898, 8.591], [8.493, 5.62, 8.813], [11.289, 8.41, 8.507], [8.495, -0.005, 8.631], [0.06, 2.761, 8.764], [4.602, 4.773, 9.863], [6.406, 6.526, 9.943], [4.265, 9.942, 9.966], [7.041, 1.452, 9.964], [10.092, 4.27, 10.246], [1.459, 7.102, 9.968], [10.026, 9.902, 9.947], [1.511, 1.253, 10.171], [3.122, 4.274, 11.799], [11.282, 5.635, 13.801], [5.297, 0.398, 11.315], [8.424, 2.849, 11.402], [12.075, 5.306, 11.481], [2.436, 8.961, 11.208], [0.569, 10.617, 11.352], [3.289, 1.851, 11.8], [11.969, 7.104, 15.187], [8.822, 8.588, 11.193], [2.701, 1.126, 13.752], [6.83, 3.798, 12.548], [6.068, 11.0, 13.196], [3.053, -2.827, 13.211], [-0.029, 10.398, 13.416], [3.684, 5.036, 13.742], [11.56, 3.734, 14.765], [9.161, 5.96, 13.634], [6.182, 7.153, 12.014], [9.455, 1.568, 12.785]], "held_atoms": [0, 1, 2, 3, 4, 5, 6, 7, 8, 9, 10, 11, 12, 13, 14, 15, 16, 17, 18, 19, 20, 21, 22, 23, 24, 25, 26, 27, 28, 29, 30, 31], "kicked_atoms": [65, 72, 80, 81], "direction_of_the_kick": [0, 0, 1], "moves_of_over_0.2_Å_by_the_end_of_the_trial_at_2.729_eV": {"Ge 56": [0.03, -0.04, 0.23], "Ge 59": [0.0, 0.01, 0.23], "Ge 64": [-0.06, 0.12, 0.27], "Ge 65": [0.31, -0.14, 2.5], "Ge 66": [-0.08, 0.0, 0.18], "Ge 68": [-0.17, 0.22, 0.55], "Ge 71": [-0.04, 0.09, 0.18], "Cl 72": [0.93, -0.05, 1.86], "Cl 75": [0.34, 0.3, 0.21], "Cl 76": [-0.1, 0.04, 0.21], "Cl 77": [-0.22, -0.21, 0.14], "Cl 79": [0.25, -0.21, 0.28], "Cl 80": [0.68, -0.09, 2.5], "Cl 81": [0.51, -0.02, 3.58], "Cl 82": [-0.1, 0.13, 0.11], "Cl 83": [0.23, 0.23, 0.13]}}, "run_times": ["r²SCAN relaxation in VASP (84 atoms): 676 s on 32 vCPUs (AMD EPYC).", "single point in VASP (r²SCAN), 7 runs (80 to 84 atoms): 146 to 800 s each on 32 vCPUs (AMD EPYC, Intel Xeon).", "single points of a free atom or molecule in VASP, in several spin states (r²SCAN), 4 runs (4 atoms): 70 to 94 s each on 16 vCPUs (AMD EPYC, Intel Xeon).", "a leg of a r²SCAN trajectory in VASP, 8 runs (84 atoms): 548 to 4,596 s each on 32 vCPUs (AMD EPYC).", "single points in VASP (r²SCAN, r²SCAN+rVV10, PBEsol, RPBE), 2 runs (80 to 84 atoms): 300 to 363 s each on 32 vCPUs (AMD EPYC).", "single points of a free atom or molecule in VASP, in several spin states (r²SCAN, r²SCAN+rVV10, PBEsol, RPBE) (4 atoms): 139 s on 16 vCPUs (AMD EPYC).", "r²SCAN single point in VASP, with Bader's charges by critic2 (84 atoms): 146 s on 32 vCPUs (AMD EPYC).", "single points in VASP (r²SCAN, HSE06), 2 runs (80 to 84 atoms): 1,361 to 2,467 s each on 32 vCPUs (Intel Xeon).", "single points of a free atom or molecule in VASP, in several spin states (r²SCAN, HSE06) (4 atoms): 104 s on 16 vCPUs (AMD EPYC)."]}